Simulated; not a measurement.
{"series": "H₂ splitting across the bonds of organosilicate glass (SiCOH) with one methyl group to three Si", "what_changes": "the bond", "about": "These values are gathered from the members' own records, and the series may have further members that aren't given here. A pair of members is compared in the methods that have both. The methods disagree on it if two put it in opposite orders, each by more than any stated margin, and it's otherwise too close to tell if one is within that margin. Signs are counted likewise. A percentage is null where the mean size is within the margin. Agreement between methods doesn't show that they're right.", "quantities": [{"quantity": "the lowest top over the free gas, in eV", "methods_and_checks": ["Plane-wave PAW DFT in VASP 6.6.1, at Γ, in periodic amorphous cells with no surface, which a learned potential quenched or annealed and DFT relaxed. The learned potential PET-MAD searched the bonds, and r²SCAN+rVV10 repeated a few. The other methods are single points at its structures. A molecule H–Y splits across a bond M–X, to give M–Y and X–H. It reacts, with no second one to help it, and energies have no zero-point term. A top is a path's highest saddle, and its barrier counts from the lowest minimum found before it, inside the film. A lowest value is among the few bonds that DFT repeated, and a typical one is a mean over about three near the potential's median. Energies over the free gas include the strain of making room in a cell of fixed volume, which a surface would spare, and which can outweigh the bonds' own energies in a dense film or for a large molecule. At a metal, Y usually ends among several cations, of which M is only one and needn't be the nearest, so a film's different bonds can give much the same products. In a silicate X may have no second Si, so that the reaction there cuts no bridge between two Si. These reactions missed our thin check against measurements: the lowest energies of reaction were about 1.1 eV (530%) too low, the measured ones lay between our lowest and typical ones, and one of three orders was wrong. In small molecules all four functionals put such tops about 0.2 eV (15%) under CCSD(T)'s, so their agreement doesn't bound the error. A typical value is also unsure by about 0.2 eV (11 to 27%), from the choice of bonds. In films with a metal, a harder search moved values by up to 0.4 eV (about half their size), and a large molecule's typical ones by far more."], "members": [{"member": "Si–CH₃", "r²SCAN+rVV10": 2.76, "r²SCAN": 2.83, "rev-vdW-DF2": 2.75, "PBE0-D3(BJ)": 2.77}, {"member": "Si–O", "r²SCAN+rVV10": 2.11, "r²SCAN": 2.2, "rev-vdW-DF2": 2.08, "PBE0-D3(BJ)": 2.05}], "agreement": {"margin": 0.1, "all methods": {"on_each_member's_sign": {"agree": 2, "disagree": 0}, "on_each_pair's_order": {"agree": 1, "disagree": 0}}, "r²SCAN against r²SCAN+rVV10": {"on_each_member's_sign": {"agree": 2, "disagree": 0}, "on_each_pair's_order": {"agree": 1, "disagree": 0}, "mean_difference": 0.08, "mean_absolute_difference_as_percent_of_the_mean_size": 3.3, "mean_absolute_difference_in_changes_between_members_as_percent_of_their_mean_size": 3.1}, "rev-vdW-DF2 against r²SCAN+rVV10": {"on_each_member's_sign": {"agree": 2, "disagree": 0}, "on_each_pair's_order": {"agree": 1, "disagree": 0}, "mean_difference": -0.02, "mean_absolute_difference_as_percent_of_the_mean_size": 0.8, "mean_absolute_difference_in_changes_between_members_as_percent_of_their_mean_size": 3.1}, "PBE0-D3(BJ) against r²SCAN+rVV10": {"on_each_member's_sign": {"agree": 2, "disagree": 0}, "on_each_pair's_order": {"agree": 1, "disagree": 0}, "mean_difference": -0.025, "mean_absolute_difference_as_percent_of_the_mean_size": 1.4, "mean_absolute_difference_in_changes_between_members_as_percent_of_their_mean_size": 10.8}}}, {"quantity": "the barrier at the bond with the lowest top, in eV", "methods_and_checks": ["Plane-wave PAW DFT in VASP 6.6.1, at Γ, in periodic amorphous cells with no surface, which a learned potential quenched or annealed and DFT relaxed. The learned potential PET-MAD searched the bonds, and r²SCAN+rVV10 repeated a few. The other methods are single points at its structures. A molecule H–Y splits across a bond M–X, to give M–Y and X–H. It reacts, with no second one to help it, and energies have no zero-point term. A top is a path's highest saddle, and its barrier counts from the lowest minimum found before it, inside the film. A lowest value is among the few bonds that DFT repeated, and a typical one is a mean over about three near the potential's median. Energies over the free gas include the strain of making room in a cell of fixed volume, which a surface would spare, and which can outweigh the bonds' own energies in a dense film or for a large molecule. At a metal, Y usually ends among several cations, of which M is only one and needn't be the nearest, so a film's different bonds can give much the same products. In a silicate X may have no second Si, so that the reaction there cuts no bridge between two Si. These reactions missed our thin check against measurements: the lowest energies of reaction were about 1.1 eV (530%) too low, the measured ones lay between our lowest and typical ones, and one of three orders was wrong. In small molecules all four functionals put such tops about 0.2 eV (15%) under CCSD(T)'s, so their agreement doesn't bound the error. A typical value is also unsure by about 0.2 eV (11 to 27%), from the choice of bonds. In films with a metal, a harder search moved values by up to 0.4 eV (about half their size), and a large molecule's typical ones by far more."], "members": [{"member": "Si–CH₃", "r²SCAN+rVV10": 2.54, "r²SCAN": 2.52, "rev-vdW-DF2": 2.5, "PBE0-D3(BJ)": 2.57}, {"member": "Si–O", "r²SCAN+rVV10": 2.2, "r²SCAN": 2.22, "rev-vdW-DF2": 2.19, "PBE0-D3(BJ)": 2.17}], "agreement": {"margin": 0.1, "all methods": {"on_each_member's_sign": {"agree": 2, "disagree": 0}, "on_each_pair's_order": {"agree": 1, "disagree": 0}}, "r²SCAN against r²SCAN+rVV10": {"on_each_member's_sign": {"agree": 2, "disagree": 0}, "on_each_pair's_order": {"agree": 1, "disagree": 0}, "mean_difference": 0.0, "mean_absolute_difference_as_percent_of_the_mean_size": 0.8, "mean_absolute_difference_in_changes_between_members_as_percent_of_their_mean_size": 11.8}, "rev-vdW-DF2 against r²SCAN+rVV10": {"on_each_member's_sign": {"agree": 2, "disagree": 0}, "on_each_pair's_order": {"agree": 1, "disagree": 0}, "mean_difference": -0.025, "mean_absolute_difference_as_percent_of_the_mean_size": 1.1, "mean_absolute_difference_in_changes_between_members_as_percent_of_their_mean_size": 8.8}, "PBE0-D3(BJ) against r²SCAN+rVV10": {"on_each_member's_sign": {"agree": 2, "disagree": 0}, "on_each_pair's_order": {"agree": 1, "disagree": 0}, "mean_difference": 0.0, "mean_absolute_difference_as_percent_of_the_mean_size": 1.3, "mean_absolute_difference_in_changes_between_members_as_percent_of_their_mean_size": 17.6}}}, {"quantity": "the lowest energy of reaction, in eV", "methods_and_checks": ["Plane-wave PAW DFT in VASP 6.6.1, at Γ, in periodic amorphous cells with no surface, which a learned potential quenched or annealed and DFT relaxed. The learned potential PET-MAD searched the bonds, and r²SCAN+rVV10 repeated a few. The other methods are single points at its structures. A molecule H–Y splits across a bond M–X, to give M–Y and X–H. It reacts, with no second one to help it, and energies have no zero-point term. A top is a path's highest saddle, and its barrier counts from the lowest minimum found before it, inside the film. A lowest value is among the few bonds that DFT repeated, and a typical one is a mean over about three near the potential's median. Energies over the free gas include the strain of making room in a cell of fixed volume, which a surface would spare, and which can outweigh the bonds' own energies in a dense film or for a large molecule. At a metal, Y usually ends among several cations, of which M is only one and needn't be the nearest, so a film's different bonds can give much the same products. In a silicate X may have no second Si, so that the reaction there cuts no bridge between two Si. These reactions missed our thin check against measurements: the lowest energies of reaction were about 1.1 eV (530%) too low, the measured ones lay between our lowest and typical ones, and one of three orders was wrong. In small molecules all four functionals put such tops about 0.2 eV (15%) under CCSD(T)'s, so their agreement doesn't bound the error. A typical value is also unsure by about 0.2 eV (11 to 27%), from the choice of bonds. In films with a metal, a harder search moved values by up to 0.4 eV (about half their size), and a large molecule's typical ones by far more."], "members": [{"member": "Si–CH₃", "r²SCAN+rVV10": -0.12, "r²SCAN": -0.31, "rev-vdW-DF2": -0.16, "PBE0-D3(BJ)": -0.17}, {"member": "Si–O", "r²SCAN+rVV10": 0.7, "r²SCAN": 0.8, "rev-vdW-DF2": 0.64, "PBE0-D3(BJ)": 0.58}], "agreement": {"margin": 0.1, "all methods": {"on_each_member's_sign": {"agree": 2, "disagree": 0}, "on_each_pair's_order": {"agree": 1, "disagree": 0}}, "r²SCAN against r²SCAN+rVV10": {"on_each_member's_sign": {"agree": 2, "disagree": 0}, "on_each_pair's_order": {"agree": 1, "disagree": 0}, "mean_difference": -0.045, "mean_absolute_difference_as_percent_of_the_mean_size": 35.4, "mean_absolute_difference_in_changes_between_members_as_percent_of_their_mean_size": 35.4}, "rev-vdW-DF2 against r²SCAN+rVV10": {"on_each_member's_sign": {"agree": 2, "disagree": 0}, "on_each_pair's_order": {"agree": 1, "disagree": 0}, "mean_difference": -0.05, "mean_absolute_difference_as_percent_of_the_mean_size": 12.2, "mean_absolute_difference_in_changes_between_members_as_percent_of_their_mean_size": 2.4}, "PBE0-D3(BJ) against r²SCAN+rVV10": {"on_each_member's_sign": {"agree": 2, "disagree": 0}, "on_each_pair's_order": {"agree": 1, "disagree": 0}, "mean_difference": -0.085, "mean_absolute_difference_as_percent_of_the_mean_size": 20.7, "mean_absolute_difference_in_changes_between_members_as_percent_of_their_mean_size": 8.5}}}, {"quantity": "a typical top over the free gas, in eV", "methods_and_checks": ["Plane-wave PAW DFT in VASP 6.6.1, at Γ, in periodic amorphous cells with no surface, which a learned potential quenched or annealed and DFT relaxed. The learned potential PET-MAD searched the bonds, and r²SCAN+rVV10 repeated a few. The other methods are single points at its structures. A molecule H–Y splits across a bond M–X, to give M–Y and X–H. It reacts, with no second one to help it, and energies have no zero-point term. A top is a path's highest saddle, and its barrier counts from the lowest minimum found before it, inside the film. A lowest value is among the few bonds that DFT repeated, and a typical one is a mean over about three near the potential's median. Energies over the free gas include the strain of making room in a cell of fixed volume, which a surface would spare, and which can outweigh the bonds' own energies in a dense film or for a large molecule. At a metal, Y usually ends among several cations, of which M is only one and needn't be the nearest, so a film's different bonds can give much the same products. In a silicate X may have no second Si, so that the reaction there cuts no bridge between two Si. These reactions missed our thin check against measurements: the lowest energies of reaction were about 1.1 eV (530%) too low, the measured ones lay between our lowest and typical ones, and one of three orders was wrong. In small molecules all four functionals put such tops about 0.2 eV (15%) under CCSD(T)'s, so their agreement doesn't bound the error. A typical value is also unsure by about 0.2 eV (11 to 27%), from the choice of bonds. In films with a metal, a harder search moved values by up to 0.4 eV (about half their size), and a large molecule's typical ones by far more."], "members": [{"member": "Si–CH₃", "note": "It's over 3 bonds.", "r²SCAN+rVV10": 2.92, "r²SCAN": 3.01, "rev-vdW-DF2": 2.93, "PBE0-D3(BJ)": 2.94}, {"member": "Si–O", "note": "It's over 3 bonds.", "r²SCAN+rVV10": 2.64, "r²SCAN": 2.73, "rev-vdW-DF2": 2.56, "PBE0-D3(BJ)": 2.59}], "agreement": {"margin": 0.1, "all methods": {"on_each_member's_sign": {"agree": 2, "disagree": 0}, "on_each_pair's_order": {"agree": 1, "disagree": 0}}, "r²SCAN against r²SCAN+rVV10": {"on_each_member's_sign": {"agree": 2, "disagree": 0}, "on_each_pair's_order": {"agree": 1, "disagree": 0}, "mean_difference": 0.09, "mean_absolute_difference_as_percent_of_the_mean_size": 3.2, "mean_absolute_difference_in_changes_between_members_as_percent_of_their_mean_size": 0.0}, "rev-vdW-DF2 against r²SCAN+rVV10": {"on_each_member's_sign": {"agree": 2, "disagree": 0}, "on_each_pair's_order": {"agree": 1, "disagree": 0}, "mean_difference": -0.035, "mean_absolute_difference_as_percent_of_the_mean_size": 1.6, "mean_absolute_difference_in_changes_between_members_as_percent_of_their_mean_size": 32.1}, "PBE0-D3(BJ) against r²SCAN+rVV10": {"on_each_member's_sign": {"agree": 2, "disagree": 0}, "on_each_pair's_order": {"agree": 1, "disagree": 0}, "mean_difference": -0.015, "mean_absolute_difference_as_percent_of_the_mean_size": 1.3, "mean_absolute_difference_in_changes_between_members_as_percent_of_their_mean_size": 25.0}}}, {"quantity": "a typical barrier, in eV", "methods_and_checks": ["Plane-wave PAW DFT in VASP 6.6.1, at Γ, in periodic amorphous cells with no surface, which a learned potential quenched or annealed and DFT relaxed. The learned potential PET-MAD searched the bonds, and r²SCAN+rVV10 repeated a few. The other methods are single points at its structures. A molecule H–Y splits across a bond M–X, to give M–Y and X–H. It reacts, with no second one to help it, and energies have no zero-point term. A top is a path's highest saddle, and its barrier counts from the lowest minimum found before it, inside the film. A lowest value is among the few bonds that DFT repeated, and a typical one is a mean over about three near the potential's median. Energies over the free gas include the strain of making room in a cell of fixed volume, which a surface would spare, and which can outweigh the bonds' own energies in a dense film or for a large molecule. At a metal, Y usually ends among several cations, of which M is only one and needn't be the nearest, so a film's different bonds can give much the same products. In a silicate X may have no second Si, so that the reaction there cuts no bridge between two Si. These reactions missed our thin check against measurements: the lowest energies of reaction were about 1.1 eV (530%) too low, the measured ones lay between our lowest and typical ones, and one of three orders was wrong. In small molecules all four functionals put such tops about 0.2 eV (15%) under CCSD(T)'s, so their agreement doesn't bound the error. A typical value is also unsure by about 0.2 eV (11 to 27%), from the choice of bonds. In films with a metal, a harder search moved values by up to 0.4 eV (about half their size), and a large molecule's typical ones by far more."], "members": [{"member": "Si–CH₃", "note": "It's over 3 bonds.", "r²SCAN+rVV10": 2.97, "r²SCAN": 2.97, "rev-vdW-DF2": 2.95, "PBE0-D3(BJ)": 3.01}, {"member": "Si–O", "note": "It's over 3 bonds.", "r²SCAN+rVV10": 2.72, "r²SCAN": 2.75, "rev-vdW-DF2": 2.64, "PBE0-D3(BJ)": 2.7}], "agreement": {"margin": 0.1, "all methods": {"on_each_member's_sign": {"agree": 2, "disagree": 0}, "on_each_pair's_order": {"agree": 1, "disagree": 0}}, "r²SCAN against r²SCAN+rVV10": {"on_each_member's_sign": {"agree": 2, "disagree": 0}, "on_each_pair's_order": {"agree": 1, "disagree": 0}, "mean_difference": 0.015, "mean_absolute_difference_as_percent_of_the_mean_size": 0.5, "mean_absolute_difference_in_changes_between_members_as_percent_of_their_mean_size": 12.0}, "rev-vdW-DF2 against r²SCAN+rVV10": {"on_each_member's_sign": {"agree": 2, "disagree": 0}, "on_each_pair's_order": {"agree": 1, "disagree": 0}, "mean_difference": -0.05, "mean_absolute_difference_as_percent_of_the_mean_size": 1.8, "mean_absolute_difference_in_changes_between_members_as_percent_of_their_mean_size": 24.0}, "PBE0-D3(BJ) against r²SCAN+rVV10": {"on_each_member's_sign": {"agree": 2, "disagree": 0}, "on_each_pair's_order": {"agree": 1, "disagree": 0}, "mean_difference": 0.01, "mean_absolute_difference_as_percent_of_the_mean_size": 1.1, "mean_absolute_difference_in_changes_between_members_as_percent_of_their_mean_size": 24.0}}}, {"quantity": "a typical energy of reaction, in eV", "methods_and_checks": ["Plane-wave PAW DFT in VASP 6.6.1, at Γ, in periodic amorphous cells with no surface, which a learned potential quenched or annealed and DFT relaxed. The learned potential PET-MAD searched the bonds, and r²SCAN+rVV10 repeated a few. The other methods are single points at its structures. A molecule H–Y splits across a bond M–X, to give M–Y and X–H. It reacts, with no second one to help it, and energies have no zero-point term. A top is a path's highest saddle, and its barrier counts from the lowest minimum found before it, inside the film. A lowest value is among the few bonds that DFT repeated, and a typical one is a mean over about three near the potential's median. Energies over the free gas include the strain of making room in a cell of fixed volume, which a surface would spare, and which can outweigh the bonds' own energies in a dense film or for a large molecule. At a metal, Y usually ends among several cations, of which M is only one and needn't be the nearest, so a film's different bonds can give much the same products. In a silicate X may have no second Si, so that the reaction there cuts no bridge between two Si. These reactions missed our thin check against measurements: the lowest energies of reaction were about 1.1 eV (530%) too low, the measured ones lay between our lowest and typical ones, and one of three orders was wrong. In small molecules all four functionals put such tops about 0.2 eV (15%) under CCSD(T)'s, so their agreement doesn't bound the error. A typical value is also unsure by about 0.2 eV (11 to 27%), from the choice of bonds. In films with a metal, a harder search moved values by up to 0.4 eV (about half their size), and a large molecule's typical ones by far more."], "members": [{"member": "Si–CH₃", "note": "It's over 3 bonds.", "r²SCAN+rVV10": 0.01, "r²SCAN": -0.14, "rev-vdW-DF2": 0.01, "PBE0-D3(BJ)": -0.02}, {"member": "Si–O", "note": "It's over 3 bonds.", "r²SCAN+rVV10": 1.4, "r²SCAN": 1.49, "rev-vdW-DF2": 1.31, "PBE0-D3(BJ)": 1.3}], "agreement": {"margin": 0.1, "all methods": {"on_each_member's_sign": {"agree": 1, "disagree": 0, "too_close_to_tell": 1}, "on_each_pair's_order": {"agree": 1, "disagree": 0}}, "r²SCAN against r²SCAN+rVV10": {"on_each_member's_sign": {"agree": 1, "disagree": 0, "too_close_to_tell": 1}, "on_each_pair's_order": {"agree": 1, "disagree": 0}, "mean_difference": -0.03, "mean_absolute_difference_as_percent_of_the_mean_size": 17.0, "mean_absolute_difference_in_changes_between_members_as_percent_of_their_mean_size": 17.3}, "rev-vdW-DF2 against r²SCAN+rVV10": {"on_each_member's_sign": {"agree": 1, "disagree": 0, "too_close_to_tell": 1}, "on_each_pair's_order": {"agree": 1, "disagree": 0}, "mean_difference": -0.045, "mean_absolute_difference_as_percent_of_the_mean_size": 6.4, "mean_absolute_difference_in_changes_between_members_as_percent_of_their_mean_size": 6.5}, "PBE0-D3(BJ) against r²SCAN+rVV10": {"on_each_member's_sign": {"agree": 1, "disagree": 0, "too_close_to_tell": 1}, "on_each_pair's_order": {"agree": 1, "disagree": 0}, "mean_difference": -0.065, "mean_absolute_difference_as_percent_of_the_mean_size": 9.2, "mean_absolute_difference_in_changes_between_members_as_percent_of_their_mean_size": 5.0}}}]}